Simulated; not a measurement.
{"formula": "C13H9ClO2", "space_group": "P-1", "property": "band gap", "method": {"name": "HSE06, without phonons or spin–orbit coupling, but for the values that name the coupling", "program": "dft", "known_error": "In our tests on crystals of molecules or rare-gas atoms, HSE06's gap was 2 to 4.6 eV narrower than our G₀W₀'s and 3.8 narrower than one measured band gap, though 0.3 above one edge of absorption."}, "notes": ["HSE06's band edges were sought on its k-mesh, at points where the ground state's bands lie at or near their edges, and where its own levels pointed to a narrower gap. So a place that symmetry doesn't fix is usually taken from those bands, and is only rough.", "Coordinates of k are in the reciprocal axes of the conventional cell."], "values": {"band_gap_eV": 4.4, "gap_type": "indirect", "valence_top_at": "zone-boundary point k = (0.5, 0, 0)", "conduction_bottom_at": "zone-boundary point k = (0.5, 0.5, −0.5)", "least_direct_gap_eV": 4.44, "least_direct_gap_at": "near k = (0.45, 0.33, −0.12)", "band_gap_with_spin_orbit_eV": 4.4}, "structure": {"cell": {"a": 5.936, "b": 8.275, "c": 11.254, "alpha": 108.43, "beta": 103.12, "gamma": 92.93}, "sites": [["C", "2i", 0.0064, 0.4869, 0.3446], ["C", "2i", 0.0561, 0.6989, 0.6853], ["C", "2i", 0.0844, 0.2316, 0.651], ["C", "2i", 0.1569, 0.4057, 0.6831], ["C", "2i", 0.149, 0.8354, 0.4078], ["C", "2i", 0.2405, 0.0309, 0.8981], ["C", "2i", 0.2409, 0.5542, 0.402], ["C", "2i", 0.3125, 0.7279, 0.4337], ["C", "2i", 0.3384, 0.2005, 0.9649], ["C", "2i", 0.3544, 0.9295, 0.8126], ["C", "2i", 0.3529, 0.8349, 0.1416], ["C", "2i", 0.4452, 0.0059, 0.2096], ["C", "2i", 0.4581, 0.7308, 0.0526], ["H", "2i", 0.0842, 0.9773, 0.9137], ["H", "2i", 0.2099, 0.1473, 0.6719], ["H", "2i", 0.2013, 0.9715, 0.4315], ["H", "2i", 0.1951, 0.7824, 0.1567], ["H", "2i", 0.3387, 0.4581, 0.7285], ["H", "2i", 0.3638, 0.4665, 0.4186], ["H", "2i", 0.3599, 0.0897, 0.2757], ["H", "2i", 0.381, 0.5998, -0.0036], ["H", "2i", 0.4954, 0.7785, 0.4776], ["O", "2i", 0.0739, 0.2062, 0.3474], ["O", "2i", 0.2813, 0.7542, 0.756], ["Cl", "2i", 0.207, 0.3291, 0.0777]], "relaxed_in": "r²SCAN+rVV10", "starting_structure": "a measured one from the Crystallography Open Database"}, "ground_state": {"method": "r²SCAN+rVV10", "program": "dft", "energy_above_hull_meV_per_atom": 224, "band_gap_eV": 3.6, "magnetic_order": "none"}, "notes_on_the_results": {"notes": ["Spin–orbit coupling doesn't change the gap in r²SCAN on this structure, and so is taken not to change HSE06's.", "The remaining notes are on the crystal's structure and ground state.", "Its volume ends 8% smaller than in the measured structure from which it began. The calculation leaves out thermal and zero-point expansion."]}, "run_times": {"this_property": ["HSE06 single point with band energies (50 atoms, 12 k-points, bands at 6 k-points): 32 s on 16 vCPUs (Intel Xeon).", "r²SCAN single point, 2 runs (50 atoms): 4 s (24 k-points) and 27 s (84 k-points) on 16 vCPUs.", "r²SCAN single point with band energies, 3 runs (50 atoms, 24 k-points): from 9 s (bands at 126 k-points) to 12 s (bands at 76 k-points) on 16 vCPUs (AMD EPYC), summing to 30 s.", "r²SCAN+SOC single point with band energies (50 atoms, 24 k-points, with a search for the band edges over many further k-points): 14 s on 16 vCPUs (AMD EPYC).", "Together these used 29 vCPU-minutes.", "Of these, the runs added for a study of the band edges with spin–orbit coupling (methods run: r²SCAN, r²SCAN+SOC) used 20 vCPU-minutes.", "A calculation may also rest on runs that weren't added for it."]}}